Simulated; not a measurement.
{"formula": "LaPdIn2", "space_group": "Cmcm", "property": "a calculation that gave no result", "of": {"calculation": "a core-hole calculation", "settings": {"element": "La"}}, "method": {"name": "a core-hole calculation in r²SCAN, for the crystal as relaxed in r²SCAN", "program": "VASP 6.6.1"}, "caution": "The crystal's structure or ground state is in some doubt; see the notes after the results.", "structure": {"cell": {"a": 4.679, "b": 10.833, "c": 7.528}, "sites": [["La", "4c", 0, 0.0755, 0.25], ["Pd", "4c", 0, 0.7941, 0.25], ["In", "8f", 0, 0.3596, 0.0512]], "relaxed_in": "r²SCAN", "starting_structure": "a measured one from the Crystallography Open Database"}, "ground_state": {"method": "r²SCAN", "program": "our DFT code", "energy_above_hull_meV_per_atom": 4, "magnetic_order": "none"}, "notes_on_the_results": {"notes": ["The electrons did not reach self-consistency.", "The remaining notes are on the crystal's structure and ground state.", "Learned potentials relaxed some other structures of this formula and put them higher, and DFT didn't calculate them, so one may still be lower."]}, "run_times": {"this_calculation": ["VASP, r²SCAN ground state with its core levels (8 atoms, 540 k-points): 29 min on 16 vCPUs (AMD EPYC).", "VASP, r²SCAN ΔSCF core-level binding energy from a ground state and a core-hole run, with its SCF unconverged (48 atoms, 3×3×3 k-mesh): 3.0 h on 16 vCPUs (AMD EPYC).", "Together these used 56 vCPU-hours."]}}